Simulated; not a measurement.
{"formula": "Na3Rh2US6", "space_group": "C2/m", "property": "band gap", "method": {"name": "HSE06, without phonons or spin–orbit coupling", "program": "dft", "known_error": "We have no test on such magnets, and in our tests on four magnetic dioxides of actinides HSE06 missed the measured gap by 0.3 eV on average."}, "notes": ["Whether the gap is direct is judged in the zone of the magnetic cell, which is twice as large as the crystal's primitive cell and folds its bands.", "HSE06 with spin–orbit coupling isn't set up here for magnets.", "Spin–orbit coupling, which is left out, splits a partly filled f shell, and may change this gap markedly.", "The remaining notes are on the crystal's structure and ground state.", "A partly filled 5f shell has several states in r²SCAN, and a calculation can end in one that is up to 0.1 eV per atom above the lowest, with another gap and another ranking of the magnetic orders.", "The ground state's moments on uranium are the spins alone, without the orbital moments that spin–orbit coupling brings. The real moments on uranium, and their order, may be quite different, or they may vanish.", "r²SCAN puts the filled 5f levels of uranium too high and the empty ones too low, which can close a gap.", "r²SCAN can give a metal moments that are too large, or that the real one lacks, and can choose the wrong order."], "caution": "The crystal's structure or ground state is in some doubt; see the notes after the results.", "values": {"band_gap_eV": 0.2, "gap_type": "indirect", "least_direct_gap_eV": 0.34, "band_gap_with_spin_orbit_eV": null}, "structure": {"cell": {"a": 6.291, "b": 10.894, "c": 7.037, "beta": 107.58}, "sites": [["Na", "2a", 0, 0, 0], ["Na", "4g", 0, 0.3398, 0], ["Rh", "4h", 0, 0.1668, 0.5], ["U", "2d", 0, 0.5, 0.5], ["S", "4i", 0.2053, 0, 0.71], ["S", "8j", 0.2533, 0.3171, 0.7097]], "relaxed_in": "r²SCAN", "starting_structure": "a calculated one from the Alexandria database"}, "ground_state": {"method": "r²SCAN", "program": "dft", "energy_above_hull_meV_per_atom": 61, "band_gap_eV": 0.0, "band_gap_with_spin_orbit_eV": 0.0, "magnetic_order": "antiferromagnetic"}, "notes_on_the_results": {"notes": ["The remaining notes are on the crystal's structure and ground state.", "The ground state's bands, in r²SCAN, touch or overlap only slightly, and that functional can close a real gap."]}, "run_times": {"this_property": ["HSE06 single point with band energies, 3 runs (24 atoms, 45 k-points, spin-polarised): from 21 min (bands at 7 k-points) to 22 min (bands at 9 k-points) on 32 vCPUs (AMD EPYC), summing to 65 min.", "PBEsol+U single point, 2 runs (24 atoms, 8 k-points, spin-polarised): 11 to 26 s each on 4 vCPUs (AMD EPYC).", "PBEsol+U search for the lowest filling of the orbitals (24 atoms, 8 k-points, spin-polarised, light settings): 48 s on 4 vCPUs (AMD EPYC).", "Together these used 35 vCPU-hours."]}}